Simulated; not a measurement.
{"step": "CCHCH2CCCH2CH2CHO* + O* → CCHCH2CCCH2CH2CO* + OH*", "face": "Ru(0001)", "about": "Part of a network of reactions for the thermal atomic layer deposition of Ru on itself. The slab was cut from the crystal at rev-vdW-DF2's lattice (a = 2.711, c = 4.276 Å), and is 6.4 Å thick, with its lowest 50% of atoms held. In rev-vdW-DF2's tests of this slab with Cl, CO and an adatom, a finer k-mesh than the energies' moved an energy of adsorption by up to 0.01 eV (0.5%), a wider cell (where the site was the same) by 0.01 eV (0.6%), and more held layers by 0.07 eV (3.3%), where the percentages are of those energies' mean size.", "method": "Plane-wave PAW DFT in our DFT code. rev-vdW-DF2 made the structures and vibrations, from starts that learned potentials proposed, and r²SCAN+rVV10, optB88-vdW and RPBE are single points on those structures. optB88-vdW is close kin to rev-vdW-DF2, so their agreement shows little, and RPBE has no dispersion, so it binds large fragments too weakly. A star marks what is adsorbed. Each fragment is alone in its cell on a clean face, where a film that grows is crowded and rough. Energies are electronic, with no zero-point energy unless they say so. The slab is Ru100, with its lowest 50 atoms held, in a cell of 1.59 nm² by 25 Å, with a dipole correction. Its k-mesh is 2×2 shifted for structures and 3×3 shifted for energies, which are extrapolated from a Gaussian smearing of 0.2 eV. Each energy had a search for lower electronic states. rev-vdW-DF2's also tested for a magnet, and the other methods have spin only where it found one. Wavenumbers are with the slab held still, so by the reduced mass the stretch of a bond to one of its atoms is too low, by up to about half where that atom is much the lighter. Reactants and products are each at their lowest found, and apart, from runs that aren't among those timed here. Atoms count as bonded within 1.22 times the sum of their covalent radii plus 0.1 Å, and hollows of different stacking aren't told apart.", "search": "The learned potential PET-MAD began 18 scans and 40 guesses with the bonds half made, and refined the lowest, which it also tried at 24 other places. Another learned potential climbed from 32 copies of the lowest tops. DFT tried 4 of the lowest paths, and a lower one may exist. Moves between sites and conformers are taken to be faster than the step. One calculator jumped between all these structures, which is the likely cause of any warning on its trajectory's energy.", "known_errors": ["Against 15 barriers of small molecules on Ru, Rh, Ir and NiAl, derived from measurements (three are those of functionals that match molecular beams, one of them RPBE), the mean absolute error was 0.41 eV (46% of the mean size) in rev-vdW-DF2, 0.50 (55%) in r²SCAN+rVV10, 0.35 (39%) in optB88-vdW and 0.16 (18%) in RPBE. On average rev-vdW-DF2 put the 7 from the gas 0.56 eV (77%) too low, the 5 splittings on the surface 0.29 eV (31%) too low and the 3 recombinations 0.28 eV (22%) too high. In rev-vdW-DF2, 29 differences between them of over 0.2 eV (0.87 on average) were 58% off, and 86% had the right sign. So rev-vdW-DF2 missed our pass mark (0.2 eV and 25%, with differences under 50% off and 85% right in sign). RPBE met it. Trends between faces are barely tested. No measured case had a halogen, a precursor or a large ligand, or was on Mo or a silicide.", "A random 162 steps were searched again on PET-MAD alone, about three times as hard and from another seed. In rev-vdW-DF2 its top was over 0.1 eV lower (about 14% of a typical barrier) in 24, and that much higher in 11. Only 10 of the lower ones were converged saddles that lead to the products, and those were at most 0.5 eV lower.", "As a test of the program alone, VASP made r²SCAN+rVV10 single points on the same structures for 1099 steps of smaller fragments without spin. Its barriers differed from our DFT code's by a mean 0.004 eV (0.6% of their mean size), and by at most 0.03."], "outcome": "The top is a saddle that was converged on DFT's forces, with a negative curvature along its mode. DFT relaxations from its two sides gave the structures before and after it. Those could stop at 0.05 eV/Å, so either may be a shelf and no true minimum.", "top_above_the_reactants_eV": {"rev-vdW-DF2": 1.64, "r²SCAN+rVV10": 1.78, "optB88-vdW": 1.71, "RPBE": 1.56, "range": "0.22 eV, 13% of their mean size (0.14 eV without RPBE)"}, "reaction_energy_eV": {"rev-vdW-DF2": 0.25, "r²SCAN+rVV10": 0.26, "optB88-vdW": 0.25, "RPBE": 0.08, "range": "0.18 eV, 86% of their mean size (0.01 eV without RPBE)", "signs": "agree"}, "rates": {"about": "By transition-state theory, at kT/h over the highest in free energy of the top and the two sides, with no tunnelling, diffusion or count of equivalent paths. Where two fragments meet, a constant is per site, and is to be multiplied by both coverages. The adsorbate's atoms vibrate harmonically on a rigid slab, with imaginary modes and those under 50 cm⁻¹ raised to that, which understates the entropy of what is loosely bound.", "°C": [200, 300, 400], "forward": {"rev-vdW-DF2_zero_point_change_to_the_top_eV": -0.13, "rev-vdW-DF2_prefactor_over_the_top_at_300_°C_per_s": "1.2e+13", "log10_rate_constant_per_s": {"rev-vdW-DF2": [-3.1, -0.2, 1.8], "r²SCAN+rVV10": [-4.5, -1.4, 0.8], "optB88-vdW": [-3.8, -0.8, 1.3], "RPBE": [-2.2, 0.5, 2.4], "range": [2.3, 1.9, 1.6], "range_without_RPBE": [1.4, 1.2, 1.0]}}, "backward": {"rev-vdW-DF2_zero_point_change_to_the_top_eV": -0.12, "rev-vdW-DF2_prefactor_over_the_top_at_300_°C_per_s": "1.5e+12", "log10_rate_constant_per_s": {"rev-vdW-DF2": [-1.4, 1.0, 2.7], "r²SCAN+rVV10": [-2.6, 0.0, 1.8], "optB88-vdW": [-2.0, 0.4, 2.2], "RPBE": [-2.3, 0.3, 2.0], "range": [1.2, 1.0, 0.9], "range_without_RPBE": [1.2, 1.0, 0.9]}}}, "in_rev-vdW-DF2": {"apart": {"CCHCH2CCCH2CH2CHO*": "C to 3 Ru; C to 1 Ru (×2); C to 2 Ru (×2); O to 2 Ru", "O*": "O to 3 Ru", "CCHCH2CCCH2CH2CO*": "C to 3 Ru; C to 1 Ru (×2); C to 2 Ru (×2); O to 1 Ru", "OH*": "O to 3 Ru"}, "along_the_path": {"before": {"eV_against_the_top_on_the_structures_mesh": -0.69, "parting_C15–H16_Å": 1.16, "forming_H16–O18_Å": 2.19, "bonded": "C to 3 Ru; C to 1 Ru (×2); C to 2 Ru (×2); H to 1 Ru; O to 1 Ru; O to 3 Ru"}, "top": {"eV_against_the_top_on_the_structures_mesh": 0.0, "parting_C15–H16_Å": 1.51, "forming_H16–O18_Å": 1.35, "bonded": "C to 3 Ru (×2); C to 1 Ru; C to 2 Ru (×2); H to 1 Ru; O to 1 Ru; O to 3 Ru"}, "after": {"eV_against_the_top_on_the_structures_mesh": -1.02, "parting_C15–H16_Å": 3.74, "forming_H16–O18_Å": 0.97, "bonded": "C to 3 Ru; C to 1 Ru; C to 2 Ru (×3); O to 1 Ru; O to 3 Ru"}}, "at_the_top": {"bonds_to_the_slab_Å": {"C1–Ru(s)": [1.96, 2.04, 2.1], "C2–Ru(s)": [2.26], "C7–Ru(s)": [2.03, 2.24], "C8–Ru(s)": [2.05, 2.31], "C15–Ru(s)": [2.25, 2.26, 2.54], "H16–Ru(s)": [1.82], "O17–Ru(s)": [2.02], "O18–Ru(s)": [2.06, 2.06, 2.24]}, "own_bonds_Å": {"C1–C2": 1.42, "C2–C4": 1.51, "C4–C7": 1.51, "C7–C8": 1.38, "C8–C9": 1.51, "C9–C12": 1.54, "C12–C15": 1.52, "C15–O17": 1.33}, "bader_charge_e": -2.05, "bader_charges_e": {"C1": -0.49, "C2": -0.09, "C4": 0.06, "C7": -0.26, "C8": -0.25, "C9": 0.05, "C12": 0.06, "C15": 0.31, "O17": -0.99, "O18": -0.89}, "work_function_eV": {"clean": 5.29, "with_it": 4.75}, "d_band_centre_of_the_bonded_atoms_when_clean_eV": -1.46, "largest_move_of_a_slab_atom_Å": 0.25, "wavenumbers_cm-1": "1460i 112 146 186 211 217 263 280 286 308 316 323 345 374 382 450 479 485 539 552 631 645 684 789 800 859 906 914 937 957 969 1012 1036 1088 1117 1149 1153 1155 1224 1251 1264 1335 1403 1411 1418 1426 1475 2875 2932 2936 2957 2982 3000 3036", "structure_Å": "C1 0.00 0.00 1.29; C2 -0.88 -0.63 2.20; H3 -1.62 -0.05 2.76; C4 -0.34 -1.91 2.80; H5 0.17 -1.69 3.76; H6 -1.14 -2.63 3.00; C7 0.62 -2.44 1.76; C8 2.00 -2.54 1.87; C9 2.76 -2.67 3.16; H10 2.13 -2.48 4.04; H11 3.63 -1.99 3.20; C12 3.27 -4.13 3.14; H13 3.92 -4.35 4.00; H14 2.43 -4.84 3.12; C15 4.08 -4.21 1.85; H16 4.64 -5.61 1.81; O17 5.24 -3.56 1.96; O18 5.60 -6.50 1.46; Ru(s) 1.44 -1.00 0.25; Ru(s) 0.04 1.53 0.07; Ru(s) -1.37 -0.95 0.02; Ru(s) 0.01 -3.32 0.03; Ru(s) 2.84 -3.34 0.18; Ru(s) 4.06 -5.63 0.08; Ru(s) 5.51 -3.26 -0.02; Ru(s) 5.50 -8.01 0.06; Ru(s) 6.87 -5.70 0.05"}}, "notes": ["Whatever has over nine atoms other than H is in a wider cell than the rest. Each energy is taken against its own cell's clean slab."], "run_times": ["a search for a fragment's poses with the learned potential PET-MAD (117 atoms): 1,303 s on 16 vCPUs (Intel Xeon).", "a search for a step's saddles with the learned potential PET-MAD (118 atoms): 2,060 s on 16 vCPUs (AMD EPYC).", "rev-vdW-DF2 search for a saddle and its ends in our DFT code, with the learned potential PET-MAD choosing the steps, 2 runs (118 atoms): 1,847 to 7,061 s each on 16 vCPUs (AMD EPYC, Intel Xeon).", "rev-vdW-DF2 relaxation of a slab in our DFT code (100 atoms): 82 s on 16 vCPUs (AMD EPYC).", "rev-vdW-DF2 single point on a slab in our DFT code, with a search for lower electronic states, 3 runs (100 to 118 atoms): 47 to 1,508 s each on 16 vCPUs (AMD EPYC).", "r²SCAN+rVV10 single point on a slab in our DFT code, with a search for lower electronic states, 2 runs (100 to 118 atoms): 266 to 381 s each on 16 vCPUs (AMD EPYC).", "optB88-vdW single point on a slab in our DFT code, with a search for lower electronic states, 2 runs (100 to 118 atoms): 78 to 116 s each on 16 vCPUs (AMD EPYC).", "RPBE single point on a slab in our DFT code, with a search for lower electronic states, 2 runs (100 to 118 atoms): 54 to 151 s each on 16 vCPUs (AMD EPYC, Intel Xeon).", "searches for saddles and their ends with a learned potential, and not DFT (118 atoms): 18 s on one shared H100.", "rev-vdW-DF2 force constants of an adsorbate by finite differences in our DFT code, 3 runs (118 atoms): 1,205 to 5,035 s each on 16 vCPUs (AMD EPYC, Intel Xeon)."]}